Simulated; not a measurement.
{"formula": "NaCdAs", "space_group": "Pnma", "property": "point defect", "of": {"defect": "Mg on Na's site"}, "method": {"name": "HSE06 supercell at one k-point, with the atoms held where r²SCAN left them after a search in PBEsol, and corrected for its size", "program": "VASP 6.6.1, with our DFT code for the band gap and the permittivities, and pydefect 0.10.1 for the correction", "known_error": "Twenty donors' levels were 0.13 eV from measured ones on average, but the eight deeper than 0.1 eV were 0.3 off and the worst 1.2; those tests had no host whose gap r²SCAN closes."}, "notes": ["Charges from +1 to −1 were calculated, in a supercell of 48 atoms whose images lie 11.1 Å apart. There, at one mean-value k-point, away from Γ, VASP relaxed eleven defect structures with PBEsol, and then, with r²SCAN, the best at each charge that the defect held. A relaxation stops, often at its first step in the second functional, once it is predicted to gain under 4 meV more in the first or 8 meV in the second, and that gain is counted. One that runs out of steps may have up to 50 meV left. The size correction (after Kumagai and Oba) uses a static permittivity of 22, from our DFT code's perturbation theory with r²SCAN. That functional gives this crystal a direct gap of only 0.09 eV, so the permittivity is a rough one, from a coarse k-mesh that avoids the points of high symmetry.", "A shallow level's depth isn't the hybrid's own, since the model takes its mass and permittivity from the study in r²SCAN."], "caution": "Some of these results are doubtful; see the notes after them.", "values": {"host_band_gap_eV": 0.23, "stable_charges": [1, 0], "transition_levels": [{"charges": "+1/0", "above_valence_band_eV": 0.23, "below_conduction_band_eV": 0.0, "kind": "shallow donor"}]}, "structure": {"cell": {"a": 7.549, "b": 4.461, "c": 8.071}, "sites": [["Na", "4c", 0.018, 0.25, 0.1741], ["Cd", "4c", 0.1507, 0.25, 0.5749], ["As", "4c", 0.2782, 0.25, 0.8912]], "relaxed_in": "r²SCAN", "starting_structure": "a measured one from the Crystallography Open Database"}, "ground_state": {"method": "r²SCAN", "program": "our DFT code", "energy_above_hull_meV_per_atom": 0, "magnetic_order": "none"}, "notes_on_the_results": {"notes": ["VASP then ran HSE06 on two of the defect's structures and on the perfect cell, with the atoms held. Those are the states that were stable in r²SCAN or might become so, and the hybrid hasn't tested any other charge. The valence-band top is the perfect cell's highest level, moved by r²SCAN's step from its k-point to the true top, and the gap of 0.2 eV is HSE06's by our DFT code.", "As the Fermi level rises through the gap, the defect's charge goes from +1 to 0. (+1/0) is shallow: no deeper state of its electron was found, and a hydrogen-like model with a calculated band mass of 0.056 free-electron masses binds it by under 0.01 eV. No negative state was found to be stable in the gap.", "Counting from the valence-band top, the study from r²SCAN's energies, in the same gap, has (+1/0) shallow, under 0.01 eV from the conduction-band bottom by a hydrogen-like model.", "At a charge of +1, it has 5 As at 2.75 to 3.16 Å, 6 Cd at 3.36 to 3.49 Å and 2 Na at 3.57 to 3.61 Å, where Na had 5 As at 3.01 to 3.23 Å, 6 Cd at 3.27 to 3.45 Å and 2 Na at 3.60 Å.", "With so narrow a gap in r²SCAN the bands are far from parabolic, so the band mass is rough, and so is a shallow level's depth. Only the nearest neighbours are listed, so longer bonds may be left out.", "The remaining notes are on the crystal's structure and ground state.", "Learned potentials relaxed some other structures of this formula and put them higher, and DFT didn't calculate them, so one may still be lower.", "In r²SCAN, a gap as narrow as this crystal's is often half the real one, or less."]}, "run_times": {"this_property": ["Our DFT code, r²SCAN single point (12 atoms, 45 k-points): 13 s on 4 vCPUs (AMD EPYC).", "Our DFT code, HSE06 single point (12 atoms, 54 k-points): 41 s on 16 vCPUs (AMD EPYC).", "Our DFT code, HSE06 single point with band energies, 2 runs (12 atoms, 54 k-points, bands at 4 k-points): 80 to 98 s each on 16 vCPUs (AMD EPYC).", "Our DFT code, r²SCAN single point with band energies (12 atoms, 72 k-points, bands at 4 k-points): 19 s on 4 vCPUs (Intel Xeon).", "Our DFT code, r²SCAN DFPT permittivity and Born charges with their ground state (12 atoms, 45 k-points): 3.4 min on 16 vCPUs (AMD EPYC).", "Our DFT code, r²SCAN DFPT Γ-point phonons with their ground state (12 atoms, 45 k-points): 11 min on 16 vCPUs (AMD EPYC).", "pydefect, finite-size charge corrections, 12 runs: 2 to 3 s each on 4 vCPUs, summing to 30 s.", "Its runs, timed or not, include those on the perfect crystal, and the semilocal search for the defect's structures."]}}